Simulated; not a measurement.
{"formula": "Y2Au3Zn9", "space_group": "Cmcm", "property": "plasma frequency and Fermi velocity", "method": {"name": "r²SCAN", "program": "The DFT code and BoltzTraP2 26.3.1", "known_error": "In our tests on 28 metals, its plasma frequencies missed the measured ones by 13% in the median and were mostly too high, most of all in the magnets Fe and FeSn, at 1.7 and 2.6 times the measured."}, "notes": ["BoltzTraP2 interpolated the bands from 3885 irreducible k-points. The sums over the Fermi surface are at 300 K, without spin–orbit coupling. The plasma frequency is Drude's, unscreened. All electrons are taken to have one mean free path λ, which isn't calculated. Correlations that make electrons heavier are left out."], "values": {"plasma_frequency_eV": 3.44, "rms_fermi_velocity_1e5_m_per_s": 4.22, "resistivity_times_mean_free_path_1e-16_ohm_m2": 19.2, "lowest_plasma_frequency_eV": 3.33, "highest_plasma_frequency_eV": 3.53, "resistivity_times_mean_free_path_along_best_axis_1e-16_ohm_m2": 18.3, "resistivity_times_mean_free_path_along_worst_axis_1e-16_ohm_m2": 20.6}, "structure": {"cell": {"a": 12.986, "b": 7.886, "c": 9.241}, "sites": [["Y", "8g", 0.1565, 0.1559, 0.25], ["Au", "4a", 0, 0, 0], ["Au", "8e", 0.3126, 0, 0], ["Zn", "4c", 0, 0.8477, 0.25], ["Zn", "8f", 0, 0.3395, 0.0481], ["Zn", "8g", 0.0986, 0.5453, 0.25], ["Zn", "16h", 0.1613, 0.1856, 0.5939]], "relaxed_in": "r²SCAN", "starting_structure": "a calculated one from the Alexandria database"}, "ground_state": {"method": "r²SCAN", "program": "dft", "energy_above_hull_meV_per_atom": 19, "magnetic_order": "none"}, "notes_on_the_results": {"notes": ["The plasma frequency is 3.53 eV along b, 3.46 along c and 3.33 along a, with a root mean square of 3.44. On their own k-mesh, these sums have 0.43 states per eV and atom at the Fermi level.", "The resistivity times λ is 18.3 × 10⁻¹⁶ Ω m² along b, 18.7 along c and 20.6 along a, with a harmonic mean of 19.2."]}, "run_times": {"this_property": ["r²SCAN single point with band energies, 15 runs (28 atoms, 90 k-points): from 17 s (bands at 37 k-points) to 5.1 min (bands at 971 k-points) on 16 vCPUs, summing to 46 min.", "BoltzTraP2, band interpolation and Boltzmann transport, 5 runs (28 atoms, 10 bands): from 2 s (37 irreducible k-points) to 11 s (1,413 irreducible k-points) on 4 vCPUs (Intel Xeon), summing to 25 s.", "BoltzTraP2, band interpolation and Boltzmann transport (28 atoms, 10 bands, 3,885 irreducible k-points): 47 s on 32 vCPUs (Intel Xeon).", "Together these used 13 vCPU-hours."]}}